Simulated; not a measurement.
{"capacitor": "A film of polar (Pca2₁) HfO₂ (111), 6 cation planes thick, at the polar bulk's lattice, between Re(0001) electrodes", "model": "It's a periodic stack at 0 K, which starts as one domain with abrupt, coherent interfaces, though the search may move their outermost anions. One slab of the electrode joins the film's top to the next image's bottom, which shorts the capacitor. The cell's area is 44.9 Å², each plane has 4 of the film's cations, and the electrodes are strained onto it. Unless a change is named, the film starts stoichiometric, with each face ending in a whole plane of O, one for each outermost cation. Its polar axis is at about 55° to its normal. Polarisation is counted from the cubic fluorite's, with every O kept between its two planes of cations.", "method": "Plane-wave PAW DFT in VASP 6.6.1 at 520 eV, with 4 irreducible k-points, Gaussian smearing of 0.15 eV and no spin. For each face the learned potential PET-MAD proposed structures, from a basin-hopping search of the registry and the outermost atoms' places, at one orientation of the electrode. Where it found several low ones, they were ranked by three DFT steps each, in a film of 4 cation planes whose middle was held as in the bulk. The whole stack's atoms and its third cell vector were then relaxed in r²SCAN+rVV10, with PET-MAD proposing the steps. Every other method is a single point on that structure. A barrier is the distance from the Fermi level to the film's band edge, extrapolated to its outermost cations along the straight line of the electrostatic potential at its middle's atoms, whose slope is the field. In a polar (001) fluorite that line is fitted with a tail from each face, which falls to 31% a plane, so its field is the one that the middle would have without the faces' distortions. r²SCAN+rVV10's edges are those of a crystal that repeats the film's middle, on a Γ-centred mesh and without spin–orbit coupling. Each other method's edges are those, moved by its difference from r²SCAN+rVV10 in the bulk. r²SCAN+rVV10, PBEsol, LDA and RPBE, whose gaps are too small, are each self-consistent in the whole stack. The values with HSE06's edges keep r²SCAN+rVV10's potential and Fermi level in the stack. The polarisation is the Berry phase of the crystal that repeats the middle, and the displacement field adds the electrons' response to the film's field, by PBEsol's optical permittivity. A layer's offset is null where it lacks a fifth or more of the bulk's anions. A contact is a pair within 1.2 times the sum of its covalent radii, and isn't a bond where anions lie between two metals.", "known_errors": "These ideal interfaces miss our marks against measured ones, which are rough, oxidised and full of defects. Our 52 barriers with HSE06's edges are a mean of 0.6 eV (28%) off, counting three that we couldn't calculate as wholly wrong, and their changes between electrodes 0.47 eV (94%), with 71% of signs right. In GaN the Fermi level always came out too near the valence band, by up to 1.2 eV. In our own tests, HSE06 in the whole stack differed from its edges alone by a mean of 0.15 eV, and by up to 0.7 (25%). An electrode twice as thick moved two stacks' barriers by up to 0.07 eV (3%), and Quantum ESPRESSO matched VASP's PBEsol barriers to a mean of 0.01 eV (under 1%). The barriers' changes on switching also miss our mark. Eight are a mean of 0.7 eV (130%) from measured ones, which is worse than guessing no change. SrRuO₃'s screening length on BaTiO₃ is 2.1 and 3.4 times two measured ones. An electrode twice as thick moved two stacks' changes by 0.05 eV (14 and 10%). Faces of nearly the same energy can have very different barriers, and the search can miss a lower one. Between HfO₂, Hf₀.₅Zr₀.₅O₂ and ZrO₂ on one electrode, beyond the usual shift between those films, 30% of the barriers differed by over 0.25 eV (14% of their mean), and the worst by 2.5 eV, which can reverse the change on switching. So such a difference may come from the face that was found, and not from the film or electrode.", "numerical_checks": "The relaxation took 8 DFT points, and left a largest force of 0.028 eV/Å. A single point with spin ended with no moment over 0.05 µB. A finer k-mesh moves PBEsol's barriers by up to 0.007 eV (0.2% of its gap), and the voltage across the film from 0.178 to 0.165 V (by 7%).", "the_film's_bulk": {"lattice": "stress-free", "atoms_in_its_cell": 12, "that_cell's_r²SCAN+rVV10_edges_A": [5.221, 5.012, 5.035], "angles_deg": [90.0, 90.0, 90.0], "gaps_eV": {"r²SCAN+rVV10": 4.95, "PBEsol": 4.36, "LDA": 4.28, "RPBE": 4.54, "TASK": 5.82, "HSE06": 6.12}, "the_polar_phase's_r²SCAN+rVV10_polarisation_across_the_film_uC_per_cm2": 32.0, "its_PBEsol_optical_permittivity": 5.09}, "the_electrodes": {"crystal": "hcp Re", "face": "Re(0001)", "r²SCAN+rVV10_bulk_a_b_c_A": [2.756, 2.756, 4.456], "principal_strains_to_fit_the_film_percent": [0.0, -2.6], "atomic_planes": 6, "atoms_in_its_first_plane": {"Re": 7}}, "on_switching": {"about": "The downward state is the upward one inverted. Each polarity has its own lowest interfaces, so these include any change in their bonding or registry, which a real electrode may not follow. The effective screening length is ε₀ times the barrier's change over the displacement field's, and is negative where that bonding outweighs the imperfect screening.", "either_electrode": {"electron_barrier_with_the_polarisation_pointing_away_less_towards_it_eV": {"r²SCAN+rVV10": -0.19, "PBEsol": -0.18, "LDA": -0.17, "RPBE": -0.18, "the_methods_agree_in_sign": "yes", "PBEsol_on_a_finer_k-mesh": -0.16}, "r²SCAN+rVV10_effective_screening_length_A": -0.025}}, "polarised_upwards": {"outcome": "It stays polar, with 107% of the bulk's polarisation across its middle.", "between_the_outermost_cation_planes_A": 14.67, "barriers_at_the_bottom_and_top_eV": {"HSE06's edges on r²SCAN+rVV10's line-up": {"for_electrons": [2.34, 2.54], "for_holes": [3.77, 3.57]}, "r²SCAN+rVV10": {"for_electrons": [1.92, 2.11], "for_holes": [3.02, 2.83]}, "PBEsol": {"for_electrons": [1.65, 1.83], "for_holes": [2.71, 2.53]}, "LDA": {"for_electrons": [1.57, 1.74], "for_holes": [2.7, 2.53]}, "RPBE": {"for_electrons": [1.78, 1.96], "for_holes": [2.76, 2.58]}, "PBEsol_on_a_finer_k-mesh": {"for_electrons": [1.66, 1.83], "for_holes": [2.7, 2.53]}}, "upward_field_in_the_film_MV_per_cm": {"r²SCAN+rVV10": 1.3, "PBEsol": 1.2, "LDA": 1.2, "RPBE": 1.3}, "r²SCAN+rVV10_in_the_middle": {"upward_polarisation_of_its_structure_at_no_field_uC_per_cm2": 34.2, "upward_displacement_field_uC_per_cm2": 34.8, "strain_across_the_film_percent": 0.0}, "r²SCAN+rVV10_cation_planes_from_the_bottom": {"height_A": [0.0, 2.94, 5.88, 8.82, 11.75, 14.67], "cations'_offset_above_their_layer's_anions_A": [0.15, 0.18, 0.18, 0.18, 0.17, 0.24], "that_offset_in_the_bulk_A": [0.17, 0.17, 0.17, 0.17, 0.17, 0.17], "states_at_the_Fermi_level_per_eV_and_cation": [0.061, 0.0031, 0.00017, 0.00034, 0.0055, 0.12], "nearest_phase_of_each_layer": ["polar upwards", "polar upwards", "polar upwards", "polar upwards", "polar upwards", "polar upwards, but distorted"], "cations'_mean_Bader_charge_e": [2.57, 2.66, 2.66, 2.66, 2.66, 2.51]}, "r²SCAN+rVV10_interfaces": {"bottom": {"outermost_cations_to_the_electrode's_first_plane_A": 2.98, "that_plane's_buckling_A": 0.23, "outermost_non-metals'_heights_beyond_those_cations_A": {"O": [0.7, 0.79, 0.84, 0.98]}, "contacts_from_the_film_to_the_electrode": [{"pair": "O–Re", "per_nm2": 11.1, "shortest_and_mean_A": [2.03, 2.28]}, {"pair": "Hf–Re", "per_nm2": 31.2, "shortest_and_mean_A": [3.07, 3.46]}], "Bader_charge_of_the_electrode's_nearer_half_e_per_nm2": 1.54, "outermost_non-metals'_mean_Bader_charges_e": {"O": -1.26}, "search": "PET-MAD relaxed 192 structures, and DFT tried 3. In J/m² over the chosen one they had 0.00, 0.15, 0.16 in r²SCAN+rVV10, roughly, and 0.00, 0.16, 0.18 on PET-MAD."}, "top": {"outermost_cations_to_the_electrode's_first_plane_A": 2.89, "that_plane's_buckling_A": 0.33, "outermost_non-metals'_heights_beyond_those_cations_A": {"O": [-0.21, 0.64, 0.66, 0.75]}, "contacts_from_the_film_to_the_electrode": [{"pair": "O–Re", "per_nm2": 6.7, "shortest_and_mean_A": [2.07, 2.14]}, {"pair": "Hf–Re", "per_nm2": 31.2, "shortest_and_mean_A": [2.96, 3.42]}], "Bader_charge_of_the_electrode's_nearer_half_e_per_nm2": -0.63, "outermost_non-metals'_mean_Bader_charges_e": {"O": -1.29}, "search": "PET-MAD relaxed 192 structures, and DFT tried 4. In J/m² over the chosen one they had 0.00, 0.07, 0.04, 0.02 in r²SCAN+rVV10, roughly, and 0.00, 0.05, 0.06, 0.07 on PET-MAD."}}, "r²SCAN+rVV10_structure": {"formula": "O48Hf24Re42", "cell_A": [[-3.471, 6.199, 0.0], [-7.237, 0.0, 0.0], [-0.118, 3.258, 31.664]], "only_these_atoms_are_printed": "those from 0.7 Å inside the outermost cations' planes to 3.7 Å outside", "atoms_x_y_z_A": "Re -5.92 2.84 -3.08; Re -6.42 0.25 -3.07; Re -3.89 1.10 -3.04; Re -7.95 4.60 -3.00; Re -1.28 1.92 -2.93; Re -5.36 5.48 -2.88; Re -3.33 3.76 -2.86; O -7.83 4.46 -0.98; O -1.06 1.62 -0.84; O -5.56 1.12 -0.79; O -3.30 4.15 -0.70; O -5.46 5.30 -0.42; Hf -3.51 6.17 -0.14; Hf -5.13 3.18 -0.04; Hf -7.32 6.17 -0.02; Hf -8.90 3.21 0.19; O -3.48 1.97 0.53; O -4.98 5.51 14.12; O -8.57 3.53 14.46; Hf -6.68 4.28 14.55; Hf -3.22 4.25 14.63; Hf -1.03 1.30 14.74; Hf -4.87 1.37 14.77; O -6.51 0.08 15.31; O -2.93 1.75 15.33; O -4.98 3.40 15.43; Re -2.98 1.40 17.37; Re -5.78 0.46 17.44; Re -5.07 3.25 17.51; Re -7.17 5.02 17.61; Re -7.63 2.39 17.62; Re -2.44 4.03 17.70; Re -4.53 5.87 17.70"}}, "run_times": ["r²SCAN+rVV10 relaxation of the film's bulk crystal in VASP (12 atoms): 676 s on 32 vCPUs (AMD EPYC).", "r²SCAN+rVV10, PBEsol, LDA, RPBE, TASK band edges of the film's bulk crystal in VASP (12 atoms): 71 s on 32 vCPUs (AMD EPYC).", "HSE06 band edges of the film's bulk crystal in VASP (12 atoms): 1,942 s on 32 vCPUs (AMD EPYC).", "r²SCAN+rVV10 Berry phases and PBEsol optical permittivity of the film's bulk crystal in VASP (12 atoms): 841 s on 32 vCPUs (AMD EPYC).", "r²SCAN+rVV10 relaxation of an electrode's bulk crystal in VASP (2 atoms): 252 s on 16 vCPUs (AMD EPYC).", "search for an interface's structure with the learned potential PET-MAD, 2 runs (78 atoms): 335 to 418 s each on 32 vCPUs (AMD EPYC, Intel Xeon).", "first relaxation of a capacitor with the learned potential PET-MAD, 7 runs (90 to 114 atoms): 14 to 19 s each on 8 vCPUs (AMD EPYC, Intel Xeon).", "r²SCAN+rVV10 relaxation of a capacitor in VASP, with steps from PET-MAD, 8 runs (90 to 114 atoms): 1,268 to 5,305 s each on 32 vCPUs (AMD EPYC, Intel Xeon).", "r²SCAN+rVV10 single point of a capacitor in VASP, with Bader charges by critic2 (114 atoms): 1,689 s on 32 vCPUs (Intel Xeon).", "PBEsol, LDA, RPBE single points of a capacitor in VASP (114 atoms): 1,582 s on 32 vCPUs (Intel Xeon).", "PBEsol single point of a capacitor in VASP (114 atoms): 1,955 s on 32 vCPUs (AMD EPYC).", "r²SCAN+rVV10 single point of a capacitor with spin in VASP (114 atoms): 2,501 s on 32 vCPUs (AMD EPYC).", "single points of a capacitor in VASP, with no result: 1,307 s on 32 vCPUs (AMD EPYC).", "r²SCAN+rVV10 band edges and Berry phase of a crystal that repeats the film's middle in VASP (12 atoms): 82 s on 32 vCPUs (Intel Xeon)."]}